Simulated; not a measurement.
{"property": "segregation of a dopant, solute or vacancy to a planar fault", "host": "Au", "host_structure": "fcc", "fault": "intrinsic stacking fault on (1 1 1)", "guest": "Li on a site of Au", "series": ["Guests on sites of Au at the intrinsic stacking fault on (1 1 1) in fcc Au"], "definition": "A segregation energy is that of the cell with the guest at a site, less that with it at the reference, 13.1 Å from the fault's middle. A negative one means that the fault binds the guest.", "method": "r²SCAN in VASP 6.6.1, with plane waves and PAW, in a fixed periodic cell of 132 sites, in which the faults lie 26 Å apart and the guest 10.1 Å from its images. The learned potential PET-MAD, which knows no charge, relaxed 15 starts, with the guest or its neighbours pushed off each site. r²SCAN relaxed every atom, from each ideal site, with no shake to break a start's symmetry. It took the PAW files Au and Li_sv, and our own optimiser moved the atoms. Any Bader charges are critic2's, on VASP's grid, and any moments are within the PAW spheres. The plane waves had a cutoff of 520 eV, with Gaussian smearing of 0.2 eV, and energies are taken to zero width. It was relaxed on 4×4×1 k-points, and its energy is on 6×6×2. Each final structure was run with and without spin, on the coarser mesh, and the lower state kept. PBEsol and RPBE repeated the main sites as single points on r²SCAN's structures, at 520 and 520 eV. The structures were scaled by 0.989 for PBEsol and 1.017 for RPBE, which brings the pure host to that functional's own volume. There is no spin–orbit coupling, and no vibration or temperature. Neighbours are listed out to 3.56 Å, or to 1.22 times the nearest one's distance if that is more. The clean fault's and the perfect crystal's values are from smaller cells, with their own meshes and cutoffs.", "known_errors": "No segregation energy has been checked directly. The changes that they imply in an intrinsic fault's energy missed their check against four measured alloys of Cu and Ag, with 5 to 10% of solute: all fell, as measured, but the median error was 75% (8 mJ/m²), and the three of Cu fell too far. Wider or longer cells, or denser k-meshes, moved the energies of ten substitutional solutes in nonmagnetic elemental metals by 0.005 eV (5%) on average, and at most by 0.02. Larger cells weren't tried in compounds. A search with three times the starts and no symmetry changed one of 13 cases drawn at random, none of them an interstitial, by over 0.01 eV. That was Ni in TiN, by 0.06, which can leave its site in several directions. A metal's expansion is an estimate, corrected by the finer mesh's stress and a guessed stiffness, and can differ by 0.05 Å from its relaxed structure's. Any checks and tests that are quoted were made in another program, our DFT code, on like cells. On six nonmagnetic solutes in metals, the two programs' segregation energies differed on average by 0.005 eV (6%) in r²SCAN, and 0.006 (9%) in PBEsol and RPBE.", "segregation_energy_on_the_site_nearest_the_fault's_middle_eV": {"r2SCAN": 0.025, "PBEsol": 0.026, "RPBE": 0.017}, "agreement": "The methods agree on the sign. They span 0.009, or 40% of their mean size.", "lowest_site_near_the_fault": {"height_ang": -5.98, "segregation_energy_eV": {"r2SCAN": 0.002, "PBEsol": 0.006, "RPBE": 0.001}}, "sites": [{"height_ang": -1.2, "segregation_energy_eV": {"r2SCAN": 0.025, "PBEsol": 0.026, "RPBE": 0.017}, "r2SCAN": {"without_the_guest": {"stacking": "hexagonal", "neighbours_ang": "6 Au at 2.918, 3 Au at 2.926, 3 Au at 2.936"}, "neighbours_ang": "6 Au at 2.879, 3 Au at 2.886, 3 Au at 2.893", "move_off_the_site_ang": 0.0, "bader_charge_e": 0.9, "segregation_on_the_coarser_mesh_eV": 0.02}}, {"height_ang": -3.59, "segregation_energy_eV": {"r2SCAN": 0.007, "PBEsol": 0.013, "RPBE": 0.005}, "r2SCAN": {"without_the_guest": {"stacking": "cubic", "neighbours_ang": "9 Au at 2.918, 3 Au at 2.926"}, "neighbours_ang": "9 Au at 2.875, 3 Au at 2.882", "move_off_the_site_ang": 0.0, "bader_charge_e": 0.9, "segregation_on_the_coarser_mesh_eV": 0.004}}, {"height_ang": -5.98, "segregation_energy_eV": {"r2SCAN": 0.002, "PBEsol": 0.006, "RPBE": 0.001}, "r2SCAN": {"without_the_guest": {"stacking": "cubic", "neighbours_ang": "12 Au at 2.918"}, "neighbours_ang": "3 Au at 2.868, 6 Au at 2.874, 3 Au at 2.883", "move_off_the_site_ang": 0.01, "bader_charge_e": 0.9, "segregation_on_the_coarser_mesh_eV": 0.001}}, {"height_ang": -10.74, "segregation_energy_eV": {"r2SCAN": 0.0}, "r2SCAN": {"without_the_guest": {"stacking": "cubic", "neighbours_ang": "12 Au at 2.918"}, "neighbours_ang": "12 Au at 2.875", "move_off_the_site_ang": 0.0, "bader_charge_e": 0.9, "segregation_on_the_coarser_mesh_eV": 0.001}}, {"height_ang": -13.13, "role": "the reference", "stands_at_eV": 0.0, "r2SCAN": {"without_the_guest": {"stacking": "cubic", "neighbours_ang": "12 Au at 2.918"}, "neighbours_ang": "12 Au at 2.877", "move_off_the_site_ang": 0.0, "bader_charge_e": 0.9}}], "change_in_the_fault's_energy_for_each_percent_of_those_sites_mJ_per_m2": {"about": "It's an estimate for dilute guests spread at random, with no segregation. One part sums the energies on the 6 atomic planes of Au nearest the fault, and is uncertain by about 0.7, from the reference alone. The other is from the fault's own stress, as each per cent changes the lattice by −0.071%, taken as alike along all axes.", "r2SCAN": 0.3, "its_parts": {"from_the_sites": 1.5, "from_the_lattice": -1.2}}, "relaxation_volume_at_the_reference_from_the_cell's_pressure_r2SCAN_ang3": -3.8, "clean_fault_r2SCAN": {"energy_mJ_per_m2": 30.9, "expansion_along_the_normal_ang": 0.04, "volume_for_each_site_ang3": 17.6}, "perfect_crystal_r2SCAN": {"space_group": "Fm-3m (225)", "unstrained_cell_to_which_the_indices_refer": {"a_ang": 4.127, "b_ang": 4.127, "c_ang": 4.127, "alpha": 90.0, "beta": 90.0, "gamma": 90.0}, "bulk_modulus_at_fixed_shape_and_sites_GPa": 155}, "structures_r2SCAN": {"about": "The atoms are those nearest the guest, in Å from it, with z along the fault's normal.", "cell_ang": [[8.754, -5.054, 0.0], [0.0, 10.108, 0.0], [0.0, 0.0, 26.255]], "at_a_height_of_-1.2_ang": ["Li 0.000 0.000 0.000", "Au 1.442 2.492 -0.005", "Au 2.879 0.002 -0.005", "Au -1.438 -2.495 -0.005", "Au 1.438 -2.495 -0.005", "Au -2.879 0.002 -0.005", "Au -1.442 2.492 -0.005", "Au 1.440 0.831 -2.359", "Au 0.000 -1.663 -2.359", "Au -1.440 0.831 -2.359", "Au 1.445 0.834 2.363", "Au 0.000 -1.668 2.363", "Au -1.445 0.834 2.363", "Au -2.907 -1.679 -2.385", "Au 2.907 -1.679 -2.385", "Au 0.000 3.357 -2.385", "Au -2.907 -1.678 2.391", "Au 2.907 -1.678 2.391", "Au 0.000 3.356 2.391", "Au 0.000 0.000 4.777", "Au -4.375 -2.526 -0.005", "Au 0.000 5.052 -0.005", "Au 4.375 -2.526 -0.005", "Au -1.456 -0.840 -4.767", "Au 0.000 1.681 -4.767", "Au 1.456 -0.840 -4.767", "Au 2.920 3.366 -2.392", "Au 4.375 0.846 -2.392", "Au -1.455 -4.212 -2.392", "Au 1.455 -4.212 -2.392"], "at_the_reference": ["Li 0.000 0.000 0.000", "Au 1.439 0.831 -2.348", "Au 1.438 2.491 0.000", "Au 2.877 0.000 0.000", "Au -1.439 -0.831 2.348", "Au -1.438 -2.491 0.000", "Au 1.439 -0.831 2.348", "Au 0.000 -1.662 -2.348", "Au 1.438 -2.491 0.000", "Au -2.877 0.000 0.000", "Au 0.000 1.662 2.348", "Au -1.439 0.831 -2.348", "Au -1.438 2.491 0.000", "Au 2.909 1.679 2.372", "Au -2.909 -1.679 -2.372", "Au 0.000 -3.359 2.372", "Au 2.909 -1.679 -2.372", "Au -2.909 1.679 2.372", "Au 0.000 3.359 -2.372", "Au 1.456 0.841 4.754", "Au -1.456 -0.841 -4.754", "Au 0.000 -1.681 4.754", "Au 1.456 -0.841 -4.754", "Au -1.456 0.841 4.754", "Au 0.000 1.681 -4.754", "Au -4.374 -0.845 2.374", "Au 2.919 3.365 -2.374", "Au -2.919 -3.365 2.374", "Au 4.374 0.845 -2.374", "Au -1.455 -4.210 -2.374"]}, "run_times": ["r²SCAN relaxation of the perfect crystal, in VASP (1 atoms): 424 s on 16 vCPUs (AMD EPYC).", "r²SCAN relaxation of a fault, with single points of it and of the perfect crystal, in VASP (11 atoms): 1,993 s on 32 vCPUs (AMD EPYC).", "a search of a guest's sites and forms on the learned potential PET-MAD (132 atoms): 65 s on 16 vCPUs (AMD EPYC).", "r²SCAN runs of the wide cell without a guest, in VASP, 2 runs (132 atoms): 7,513 to 10,262 s each on 32 vCPUs (AMD EPYC).", "r²SCAN relaxation and single point of a guest at one site, in VASP, 5 runs (132 atoms): 7,850 to 20,521 s each on 32 vCPUs (AMD EPYC, Intel Xeon).", "PBEsol search for the perfect crystal's volume, in VASP (1 atoms): 59 s on 16 vCPUs (Intel Xeon).", "PBEsol single points on r²SCAN's structures, in VASP, 4 runs (132 atoms): 5,339 to 7,265 s each on 32 vCPUs (AMD EPYC, Intel Xeon).", "RPBE search for the perfect crystal's volume, in VASP (1 atoms): 77 s on 16 vCPUs (Intel Xeon).", "RPBE single points on r²SCAN's structures, in VASP, 4 runs (132 atoms): 5,965 to 6,848 s each on 32 vCPUs (AMD EPYC, Intel Xeon)."]}